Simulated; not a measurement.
{"formula": "Zr3AuN", "space_group": "Cmcm", "property": "plasma frequency and Fermi velocity", "method": {"name": "r²SCAN", "program": "The DFT code and BoltzTraP2 26.3.1", "known_error": "In our tests on 28 metals, its plasma frequencies missed the measured ones by 13% in the median and were mostly too high, most of all in the magnets Fe and FeSn, at 1.7 and 2.6 times the measured."}, "notes": ["BoltzTraP2 interpolated the bands from 551 irreducible k-points. The sums over the Fermi surface are at 300 K, without spin–orbit coupling. The plasma frequency is Drude's, unscreened. All electrons are taken to have one mean free path λ, which isn't calculated. Correlations that make electrons heavier are left out."], "structure": {"cell": {"a": 3.371, "b": 11.534, "c": 9.031}, "sites": [["Zr", "4c", 0, 0.048, 0.25], ["Zr", "8f", 0, 0.3746, 0.0483], ["Au", "4c", 0, 0.751, 0.25], ["N", "4a", 0, 0, 0]], "relaxed_in": "r²SCAN", "starting_structure": "a calculated one from the Open Quantum Materials Database"}, "values": {"plasma_frequency_eV": 3.19, "rms_fermi_velocity_1e5_m_per_s": 3.28, "resistivity_times_mean_free_path_1e-16_ohm_m2": 17.2, "lowest_plasma_frequency_eV": 2.56, "highest_plasma_frequency_eV": 3.82, "resistivity_times_mean_free_path_along_best_axis_1e-16_ohm_m2": 13.4, "resistivity_times_mean_free_path_along_worst_axis_1e-16_ohm_m2": 26.3}, "ground_state": {"method": "r²SCAN", "program": "dft", "energy_above_hull_meV_per_atom": 0, "magnetic_order": "none"}, "notes_on_the_results": {"notes": ["The plasma frequency is 3.82 eV along a, 3.07 along c and 2.56 along b, with a root mean square of 3.19. On their own k-mesh, these sums have 0.64 states per eV and atom at the Fermi level.", "The resistivity times λ is 13.4 × 10⁻¹⁶ Ω m² along a, 16.0 along c and 26.3 along b, with a harmonic mean of 17.2."]}, "run_times": {"this_property": ["r²SCAN single point with band energies, 5 runs (10 atoms, 288 k-points): from 11 s (bands at 88 k-points) to 19 s (bands at 320 k-points) on 16 vCPUs (AMD EPYC), summing to 81 s.", "BoltzTraP2, band interpolation and Boltzmann transport, 3 runs (10 atoms, 8 bands): from 3 s (220 irreducible k-points) to 5 s (551 irreducible k-points) on 4 vCPUs (AMD EPYC), summing to 12 s.", "Together these used 22 vCPU-minutes."]}}